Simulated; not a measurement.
{"formula": "TaW", "space_group": "Cmme", "property": "plasma frequency and Fermi velocity", "method": {"name": "r²SCAN", "program": "The DFT code and BoltzTraP2 26.3.1", "known_error": "In our tests on 28 metals, its plasma frequencies missed the measured ones by 13% in the median and were mostly too high, most of all in the magnets Fe and FeSn, at 1.7 and 2.6 times the measured."}, "notes": ["BoltzTraP2 interpolated the bands from 1263 irreducible k-points. The sums over the Fermi surface are at 300 K, without spin–orbit coupling. The plasma frequency is Drude's, unscreened. All electrons are taken to have one mean free path λ, which isn't calculated. Correlations that make electrons heavier are left out."], "structure": {"cell": {"a": 3.219, "b": 4.616, "c": 9.067}, "sites": [["Ta", "4g", 0, 0.25, 0.1309], ["W", "4g", 0, 0.25, 0.6192]], "relaxed_in": "r²SCAN", "starting_structure": "a calculated one from the Alexandria database"}, "values": {"plasma_frequency_eV": 7.12, "rms_fermi_velocity_1e5_m_per_s": 6.94, "resistivity_times_mean_free_path_1e-16_ohm_m2": 7.32, "lowest_plasma_frequency_eV": 6.65, "highest_plasma_frequency_eV": 7.73, "resistivity_times_mean_free_path_along_best_axis_1e-16_ohm_m2": 6.16, "resistivity_times_mean_free_path_along_worst_axis_1e-16_ohm_m2": 9.04}, "ground_state": {"method": "r²SCAN", "program": "dft", "energy_above_hull_meV_per_atom": 63, "magnetic_order": "none"}, "notes_on_the_results": {"notes": ["The plasma frequency is 7.73 eV along a, 6.92 along b and 6.65 along c, with a root mean square of 7.12. On their own k-mesh, these sums have 0.68 states per eV and atom at the Fermi level.", "The resistivity times λ is 6.16 × 10⁻¹⁶ Ω m² along a, 7.30 along b and 9.04 along c, with a harmonic mean of 7.32.", "The remaining notes are on the crystal's structure and ground state.", "The crystal lies 63 meV per atom above another structure of this formula, one from OQMD in space group Imma."]}, "run_times": {"this_property": ["r²SCAN single point with band energies, 4 runs (4 atoms, 648 k-points): from 12 s (bands at 219 k-points) to 15 s (bands at 489 k-points) on 4 vCPUs (AMD EPYC), summing to 55 s.", "r²SCAN single point with band energies (4 atoms, 648 k-points, bands at 1,263 k-points): 8 s on 16 vCPUs (AMD EPYC).", "BoltzTraP2, band interpolation and Boltzmann transport, 3 runs (4 atoms, 7 bands): from 13 s (489 irreducible k-points) to 18 s (1,263 irreducible k-points) on 4 vCPUs (AMD EPYC), summing to 46 s.", "Together these used 8.9 vCPU-minutes."]}}